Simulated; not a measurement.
{"formula": "Tl2TiBrCl5", "space_group": "I4mm", "property": "refractive index and optical absorption", "method": {"name": "r²SCAN+rVV10 by independent particles, moved to HSE06's gap, without excitons, local fields, phonons or spin–orbit coupling", "program": "dft", "known_error": "In our tests on 54 crystals with direct gaps over 1.2 eV, it missed the refractive index measured below the gap by 3% on average, while Abbe numbers were about a quarter too high, and absorption near the edge was often only half the measured."}, "notes": ["Local fields would lower the index and the absorption most for light polarised perpendicular to its layers. In our tests on four layered semiconductors, that index less the one within the layers was 0.2 to 0.6 too high, so a large birefringence may be half the real one, and a small one many times too small or of the wrong sign. If p, d or f levels of Tl form a band edge, spin–orbit coupling mixes them, which can brighten a weak or forbidden transition, though not one that parity forbids.", "The onsets share the error of HSE06's gap. We have no test on such crystals, and in our tests on other compounds of early transition metals HSE06 was usually wider than the measured gap, mostly an edge of absorption, by 0.4 to 1.0 eV.", "In our tests on five halides of Tl or Pb, HSE06's gap with the coupling was 0.4 to 1.0 eV narrower than the measured one.", "The remaining notes are on the crystal's structure and ground state.", "The gap of a halide in r²SCAN+rVV10 is typically 25 to 35% too narrow, by our tests."], "caution": "Some of these results are doubtful; see the notes after them.", "structure": {"cell": {"a": 6.881, "c": 9.954}, "sites": [["Tl", "4b", 0, 0.5, 0], ["Ti", "2a", 0, 0, 0.2526], ["Br", "2a", 0, 0, 0.9982], ["Cl", "2a", 0, 0, 0.4877], ["Cl", "8c", 0.2399, 0.2399, 0.2478]], "relaxed_in": "r²SCAN+rVV10", "starting_structure": "a calculated one from the Alexandria database"}, "values": {"refractive_index_at_long_wavelengths": 2.17, "electronic_permittivity": 4.69, "refractive_index_at_589_nm": 2.3, "birefringence_at_long_wavelengths": 0.009, "birefringence_at_589_nm": 0.0, "abbe_number": 10, "onset_of_direct_absorption_at_1_per_μm_eV": 3.02, "onset_above_band_gap_eV": 0.23, "onset_of_direct_absorption_at_10_per_μm_eV": 3.3, "direct_absorption_at_589_nm_per_μm": 0, "efficiency_of_an_ideal_solar_cell_0.5_μm_thick_by_direct_absorption_percent": 3.9}, "ground_state": {"method": "r²SCAN+rVV10", "program": "dft", "energy_above_hull_meV_per_atom": 2, "magnetic_order": "none"}, "notes_on_the_results": {"notes": ["Every transition is moved up by 0.91 eV, which makes the least direct gap 3.01 eV, as in HSE06. The band gap in HSE06 is 2.79 eV, and without phonons nothing is absorbed between the two.", "The transition across r²SCAN+rVV10's least direct gap, at Γ, is weak: its Kane energy 2|p|²/m is 0.07 eV, as a mean over polarisations (0.00 across c and 0.21 along c). Several states lie at each end, and the Kane energy is summed over those at one end. The first transition at that point whose mean Kane energy is 1 eV or more lies 0.68 eV higher.", "The polarisations' onsets lie close together: their spread, from where one reaches 1 per μm to where all do, is 0.06 eV.", "Up to 10 eV, the mean ε₂, smoothed by 0.1 eV, has peaks of 5.0 at 3.9 eV and 7.1 at 7.5 eV.", "Sunlight (AM1.5G) offers 3.2 mA/cm² above the band gap of 2.79 eV, of which a film 500 nm thick on a mirror, with no reflection at its front, absorbs 1.7 by direct transitions. With only the radiative loss of a perfect absorber with that gap, a film's efficiency would be 3.9%.", "Spin–orbit coupling, which is left out, narrows the least direct gap by 0.09 eV, and may move the onsets by as much."]}, "run_times": {"this_property": ["HSE06 single point with band energies (9 atoms, 75 k-points, bands at 4 k-points): 66 s on 16 vCPUs (Intel Xeon).", "r²SCAN+rVV10 single point with independent-particle optics (9 atoms, 75 k-points, 88 bands, k·p interpolation between the k-points): 38 s on 4 vCPUs (Intel Xeon).", "r²SCAN+rVV10 single point with independent-particle optics (9 atoms, 75 k-points, 1 k-point for the optics, 22 empty bands): 28 s on 4 vCPUs (Intel Xeon).", "Together these used 22 vCPU-minutes."]}}